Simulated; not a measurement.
{"material": "amorphous Si₇₈Al₂₂ oxynitride with 64% N", "nominal_atomic_percent": {"Al": 9.05, "N": 37.68, "O": 21.2, "Si": 32.07}, "how_its_cells_were_made": "The learned potential PET-MAD-S 1.6 cooled 6 melts of about 99 atoms (starting temperature 3800 to 4400 K) at 85 to 97 K/ps, with its pressure corrected to DFT's, to 45% of their starting temperature, and then to 300 K in a few ps. VASP, in r²SCAN+rVV10 without spin, then relaxed each glass's atoms and volume at 0 K. Springs kept the hot anions from pairing. So fast a quench leaves more disorder than a real glass has, and the composition may really crystallise or unmix.", "cell": "Number 6 of 6. One cell's values scatter about the glass's.", "atoms_in_the_cell": {"Al": 9, "N": 37, "O": 22, "Si": 32}, "structure": {"method": "A learned potential's quench, last relaxed in r²SCAN+rVV10 by our DFT code.", "cubic_cell_side_angstrom": 10.616, "positions_angstrom": {"Al": [[10.29, 8.53, 4.11], [3.02, 5.95, 5.11], [1.87, 8.81, 5.93], [7.59, 0.54, 6.75], [0.03, 4.59, 8.63], [9.87, 9.81, 7.54], [10.34, 2.94, 3.74], [2.17, 2.13, 1.8], [10.21, 2.15, 0.56]], "N": [[8.2, 5.31, 0.02], [3.99, 10.48, 9.44], [1.95, 5.46, 0.94], [4.31, 4.79, 5.8], [0.1, 4.53, 4.61], [0.57, 3.08, 2.07], [2.47, 0.78, 3.1], [4.5, 2.65, 8.07], [10.05, 5.67, 2.01], [0.13, 9.51, 5.72], [8.57, 2.24, 10.25], [6.61, 7.67, 3.64], [1.35, 5.92, 8.79], [5.56, 8.89, 8.26], [8.12, 9.91, 8.14], [1.39, 6.76, 5.97], [6.56, 3.48, 1.29], [8.65, 3.8, 3.39], [2.98, 7.61, 10.26], [7.7, 1.29, 2.43], [3.98, 1.93, 5.43], [7.04, 1.58, 8.1], [3.55, 3.49, 1.82], [7.85, 7.83, 6.43], [2.1, 1.27, 8.26], [8.97, 9.36, 3.19], [5.88, 3.1, 3.73], [9.7, 5.52, 7.18], [6.76, 4.17, 9.02], [6.28, 3.16, 6.2], [9.33, 6.74, 4.51], [7.73, 7.09, 8.77], [10.01, 1.17, 3.88], [2.27, 8.54, 7.71], [6.68, 0.16, 10.43], [4.39, 6.51, 1.96], [1.23, 1.54, 5.68]], "O": [[0.03, 3.02, 7.86], [9.3, 0.8, 6.45], [8.17, 7.63, 1.31], [6.54, 0.59, 5.33], [2.57, 5.28, 3.59], [1.36, 1.63, 0.14], [10.26, 7.97, 7.85], [6.94, 5.56, 5.12], [6.52, 9.66, 2.15], [1.62, 9.73, 10.07], [10.36, 0.31, 8.85], [4.08, 7.28, 4.7], [5.24, 8.63, 0.34], [5.08, 1.28, 1.78], [10.57, 7.1, 0.01], [2.91, 10.01, 5.06], [5.45, 6.21, 10.08], [2.29, 3.62, 6.86], [4.03, 9.02, 2.84], [1.38, 8.68, 3.47], [10.61, 4.03, 10.38], [9.95, 0.52, 1.26]], "Si": [[7.42, 2.95, 2.72], [2.66, 9.69, 3.34], [4.51, 7.2, 0.35], [7.61, 3.65, 10.48], [2.66, 1.09, 4.8], [3.19, 5.2, 2.11], [5.7, 1.93, 5.11], [5.1, 2.91, 2.01], [6.24, 3.0, 7.93], [9.17, 0.37, 2.66], [10.45, 0.56, 5.33], [1.3, 2.37, 7.18], [8.91, 6.95, 7.56], [5.52, 9.67, 9.73], [9.53, 5.24, 3.54], [3.84, 3.32, 6.54], [9.21, 6.5, 0.78], [3.72, 1.27, 8.6], [10.52, 5.77, 5.69], [0.53, 4.57, 1.25], [6.94, 5.82, 9.56], [6.5, 0.49, 1.5], [7.09, 8.51, 7.92], [1.23, 7.17, 7.7], [5.84, 4.42, 5.17], [1.16, 0.55, 9.53], [7.62, 8.56, 2.54], [1.57, 6.59, 10.36], [4.81, 7.61, 3.3], [7.83, 0.87, 9.39], [2.85, 9.03, 9.26], [7.56, 7.06, 4.95]]}}, "density": {"method": "The volume that VASP's r²SCAN+rVV10 gave after the learned potential's quench.", "known_error": "It was 4% from the measured density (root mean square) in 45 oxide glasses and dense films.", "g_per_cm3": 2.79}, "thermal_conductivity": {"method": "Calculated by the harmonic theory of Allen and Feldman, in r²SCAN+rVV10 without spin, by our plane-wave PAW DFT code. That relaxed the cell's atoms again at its volume, to 0.003 eV/Å, and found its force constants by perturbation theory, at 500 eV and Γ. They were interpolated to 4×4×4 wavevectors, with the long-ranged forces of the Born charges. A mode's diffusivity sums its couplings to the others by the heat flux, and we gave that sum's delta function a Gaussian's standard deviation of 1.7 meV, which is four spacings of the lower half of the modes. The modes have Bose–Einstein statistics, and the structure is frozen at every temperature. Anharmonicity, the long free paths of sound waves, any electrons' heat and a film's interfaces are left out.", "known_error": "It usually reads low, and it failed its check on films. For about 55 bulk oxide glasses at room temperature, it gave a median 0.8 of the measured value, and 0.65 to 1.1 for eight in ten. About a quarter of those were measured as diffusivities, which we multiplied by our own heat capacities. For 19 oxide and nitride films the median was 0.8 too, but that range was 0.5 to 1.6, and it predicted the changes between one laboratory's films no better than assuming none. In–Zn and In–Ga–Zn oxides read 0.45 to 0.75, and no oxide of Hf or Zr could be checked. Other temperatures are nearly unchecked, and the cold values can be much lower still, as Si₃N₄'s was at 100 K.", "cautions": ["Some of these results are doubtful; see the notes after them."], "at_300_k_w_per_m_k": 1.2, "along_x_y_and_z_at_300_k_w_per_m_k": [1.22, 1.24, 1.14], "by_temperature_w_per_m_k": {"100 K": 0.473, "150 K": 0.741, "200 K": 0.941, "250 K": 1.09, "300 K": 1.2, "400 K": 1.35, "500 K": 1.43, "600 K": 1.49}, "notes_on_the_results": {"cautions": ["In this cell, halving or doubling the Gaussian changes the value at 100 K by 10%."]}}, "dielectric_response": {"method": "Perturbation theory in r²SCAN+rVV10 by our DFT code, on a shifted 2×2×2 mesh, with the ions' part from the harmonic modes at Γ. One soft mode can dominate that part in a cell.", "known_error": "These weren't themselves checked against measurements. In 356 oxide cells both constants were a median 2% above those of a method in VASP, whose static constant erred by about 25% against measured oxides. That one was 1.6 to 1.8 times too high for five of nine films with much La or Zr, and only 0.4 to 0.6 of the four highest measured constants, those of Nb₂O₅, SrTa₂O₆, LaLuO₃ and a bismuth borate.", "electronic_dielectric_constant": 3.36, "static_dielectric_constant": 6.94, "mean_born_charges_e": {"Al": 2.82, "N": -2.27, "O": -1.91, "Si": 3.15}}, "run_times": ["r²SCAN+rVV10 relaxation, perturbation theory with a field and Allen–Feldman sums in our DFT code (100 atoms): 356 s on 16 vCPUs (AMD EPYC)."]}